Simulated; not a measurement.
{"formula": "Ba2YCu3O7", "space_group": "Pmmm", "property": "relaxed structure and ground state", "method": {"name": "r²SCAN", "program": "VASP 6.6.1", "in_general": "The crystal is relaxed with density functional theory in VASP, a plane-wave PAW code, using r²SCAN, a meta-GGA functional, with spin. DFT starts from a learned potential's guess (PET-MAD or PET-OMat) where that lies near the starting structure, and from the starting structure too where the guess goes far. A few collinear magnetic orders are tried wherever a moment survives, and the relaxation keeps the starting symmetry unless such an order lowers it. All this is at 0 K, for perfectly ordered crystals, without zero-point energy, spin–orbit coupling, a Hubbard U or long-range dispersion forces. VASP gives the energies, forces and stresses, and our own optimiser moves the atoms and the cell, with the stress corrected for the finite cutoff.", "caveats": ["The ground state's runs didn't search the filling of the open d or f shell, so a state of lower energy, perhaps with a gap, may have been missed."]}, "values": {"volume_Å3_per_atom": 13.24, "density_g_per_cm3": 6.43, "formation_energy_eV_per_atom": -2.06, "cohesive_energy_eV_per_atom": 5.1, "band_gap_eV": 0.0, "magnetic_order": "antiferromagnetic", "net_spin_moment_μB_per_formula_unit": 0.0, "largest_atomic_spin_moment_μB": 0.41}, "structure": {"cell": {"a": 3.82, "b": 3.871, "c": 11.637}, "sites": [["Ba", "2q", 0, 0, 0.3181], ["Y", "1a", 0, 0, 0], ["Cu", "1h", 0.5, 0.5, 0.5], ["Cu", "2t", 0.5, 0.5, 0.1459], ["O", "1d", 0.5, 0, 0.5], ["O", "2r", 0, 0.5, 0.1222], ["O", "2s", 0.5, 0, 0.1224], ["O", "2t", 0.5, 0.5, 0.3409]], "relaxed_in": "r²SCAN", "starting_structure": "a measured one from the Crystallography Open Database", "before_relaxation": {"space_group": "Pmmm", "cell": {"a": 3.814, "b": 3.881, "c": 11.639}, "sites": [["Ba", "2q", 0, 0, 0.3173], ["Y", "1a", 0, 0, 0], ["Cu", "1h", 0.5, 0.5, 0.5], ["Cu", "2t", 0.5, 0.5, 0.1455], ["O", "1d", 0.5, 0, 0.5], ["O", "2r", 0, 0.5, 0.1225], ["O", "2s", 0.5, 0, 0.123], ["O", "2t", 0.5, 0.5, 0.3412]]}}, "measured": ["Measured at an unlisted temperature: a = 3.814 Å, b = 3.881 Å and c = 11.639 Å (Capponi et al., Europhysics Letters (EPL), 1987; COD 1001455). The relaxed volume is 0.1% smaller. In the measured cell, the relaxed fractional coordinates put every atom within 0.01 Å of its measured place."], "notes_on_the_results": {"notes": ["Relaxed Ba₂YCu₃O₇: space group Pmmm, 13 atoms in the primitive cell, 13.24 Å³ per atom, 6.43 g/cm³", "Neighbours: Ba has 10 O at 2.73 to 2.99 Å. Y has 8 O (4 at 2.38 and 4 at 2.40 Å) [YO₈ cube]. Cu1 has 4 O (2 at 1.85 and 2 at 1.94 Å) [CuO₄ square]. Cu2 has 5 O (2 at 1.93, 2 at 1.95 and 1 at 2.27 Å) [CuO₅ square pyramid]. O1 has 2 Cu at 1.94 Å (180° apart) and 4 Ba at 2.85 Å. O2 and O3 have 2 Cu at 1.93 to 1.95 Å (164° apart), 2 Y at 2.38 to 2.40 Å and 2 Ba at 2.97 to 2.99 Å. O4 has 2 Cu at 1.85 and 2.27 Å (180° apart) and 4 Ba at 2.73 Å. The shortest Y–Cu distance is 3.21 Å, Ba–Cu 3.38 Å, Cu–Cu 3.39 Å, Ba–Y 3.70 Å, Ba–Ba 3.82 Å and Y–Y 3.82 Å.", "Formation energy: −2.060 eV per atom, from bcc Ba (space group Im-3m), hcp Y (space group P6_3/mmc, ferromagnetic in r²SCAN, unlike the real metal; the moments lower it by about 40 meV per atom), fcc Cu (space group Fm-3m) and O₂ molecules.", "Magnetism: antiferromagnetic, with no net moment. Spins are opposed in all of the Cu2–Cu2 pairs at 3.39 Å and in all at 3.82 Å. The pairs that O bridges at over 140° are Cu–O–Cu at 3.82 Å (164°) and 3.87 Å (164°), all opposed. The moments within atomic spheres, whose radii are about 0.4 of each atom's shortest bond and so grow with it, are Cu2 ±0.41 μB.", "This is the lowest state found from 11 collinear starts. On the structure relaxed from parallel spins, rougher runs with fewer k-points give the states these energies in meV per magnetic atom, by the share of Cu2–Cu2 pairs that are opposed: this order (all at 3.40 Å, all at 3.81 Å and all at 3.88 Å), −35; none at 3.40 Å, all at 3.81 Å and all at 3.88 Å, −32; all at 3.40 Å, none at 3.81 Å and none at 3.88 Å (0.2 μB on Cu), −1.5; parallel (0.1 μB on Cu), 0. With each relaxed and with the full k-points, this state lies 26 meV per magnetic atom below parallel spins. The list leaves out further states, from +0.6 up. The atoms that count as magnetic here are 2/3 of the Cu.", "Band gap (r²SCAN): none, so it is a metal. The density of states at the Fermi level, averaged over about 0.1 eV, is 0.19 per eV per atom."]}, "run_times": {"this_calculation": ["VASP, r²SCAN single point, 7 runs (13 atoms, light settings): from 2.4 min (100 k-points) to 9.0 min (96 k-points, spin-polarised) on 4 vCPUs, summing to 38 min.", "VASP, r²SCAN single point, 9 runs (spin-polarised): from 5.0 min to 44 min (both of those: 26 atoms, 48 k-points, light settings) on 16 vCPUs, summing to 2.0 h.", "The learned potential PET-OMat, finite-difference Hessian to precondition DFT's relaxation, 2 runs: 10 s (26 atoms) and 14 s (13 atoms) on 4 vCPUs (AMD EPYC).", "VASP, r²SCAN relaxation (13 atoms, 120 k-points, spin-polarised, 5 steps): 17 min on 16 vCPUs (Intel Xeon).", "VASP, r²SCAN relaxation (26 atoms, 135 k-points, spin-polarised, 2 steps): 22 min on 32 vCPUs (AMD EPYC).", "VASP, r²SCAN single point with band energies (26 atoms, 135 k-points, bands at 77 k-points, spin-polarised): 25 min on 32 vCPUs (AMD EPYC).", "Together these used 65 vCPU-hours."]}}